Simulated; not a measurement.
{"material": "HfO2 with Si on 18.8% of the cation sites, stress-free", "series": ["Fluorite oxides with 6 Si on cation sites, in a cell of 32 formula units, stress-free: the host changes", "HfO2 with n Si on cation sites, in a cell of 32 formula units, stress-free: the number n changes", "HfO2 with 6 X on cation sites, in a cell of 32 formula units, stress-free: the element X changes"], "method": "Plane-wave PAW DFT in our DFT code, with static nuclei, in a neutral periodic cell of 32 formula units, Hf26Si6O64. Structures were searched with the learned potential PET-MAD, which also proposed the steps, and relaxed on r²SCAN+rVV10's forces at the k-point (¼, ¼, ¼). Values in r²SCAN, PBEsol and LDA are each relaxed again in that functional, on its own lattice, and HSE06's are single points on the r²SCAN+rVV10 structures. Energies, gaps and charges are taken on four k-points that include Γ, after a search for lower electronic states, which also tries spin in the main method, and in the others if the gap is narrow. A gap is between the last filled and the first empty level there, a defect's included. The smooth cutoff is centred at 570 eV, or 510 eV in HSE06. The cell's edges are free and its angles held, but for the monoclinic phase's own. The polar phase's long axis is a, its polar and spacer layers alternate along b, and its polar axis is c. Space groups are those of the pure oxides. Each phase was tested for a plateau by relaxing its atoms further, towards 0.001 eV/Å, and then its cell if they moved, and any fall of over 0.5 meV per formula unit was kept. The cations are in one fixed quasi-random arrangement. Coordinations are Hoppe's effective ones, with their weighted bond lengths. The search for the tetragonal phase leans against forms in which Hf and Zr lose their eighth bond, and of two searches for a sevenfold phase, one that keeps it whole is preferred to one that half collapses. Two cells' levels are lined up by the mean electrostatic potential at their O atoms. There is no vibrational, surface or interface energy.", "known_errors": ["The checks against measurements give mean differences, for r²SCAN+rVV10 unless another method is named. Our marks were set beforehand. A value's is in brackets, and changes between compositions or stresses have to be within 50% of their size, with 80% going the right way.", "The polar phase's lattice constants, against measured ones of HfO2 with Ce, Y or Zr and of ZrO2: 0.6% off on 16 values (mark 1%). This met our marks.", "The HSE06 gap, against a film of Hf0.5Zr0.5O2: 6% too high on 1 value (mark 10%). This met our marks.", "The tetragonal phase's energy over the monoclinic's at 0 K, against the heats of that change in hot HfO2 and ZrO2: 28% too high on 2 values (mark 30%); the change is 98% off. This missed our marks.", "Whether the dopants with which one lab found a high remanent polarisation (Y, La, Sr, Ba, Nd, Sm and Er) favour polar over monoclinic HfO2, at 6.25%, more than those with a low one (Al, Ga, In, Mg, Co and Ni): 42 of 42 pairs go the right way. This met our marks. The order within either group wasn't tested.", "Which way HfO2's phases move with more Y, Sr, Ba, Mg or Ce, against experiment: 5 of 6 go the right way. This met our marks. The wrong one is Mg's.", "Other dopants weren't checked, nor the effects of vacancies or strain.", "VASP's r²SCAN+rVV10 differs by 6% on 23 energies (of 36 meV per formula unit on average).", "In undoped crystals, on 33 energies (of 47 meV per formula unit on average), the differences from the RPA are 6% for r²SCAN+rVV10, 33% for r²SCAN, 13% for PBEsol, 35% for LDA and 50% for HSE06.", "A doped cell's stress-free phases are searched twice, the second time harder. So a lower form may remain.", "Another quasi-random arrangement of the dopants changed 84 energies between phases by 24% on average, and 28 meV per formula unit at most."], "doubts": ["Some of these results are doubtful; see the notes after them."], "energy_over_the_monoclinic_phase_meV_per_formula_unit": {"antipolar orthorhombic (Pbca)": {"r²SCAN+rVV10": 89.0, "r²SCAN": 103.3, "PBEsol": 103.9, "LDA": 96.2, "HSE06": 111.2, "methods_agree_on_the_sign": "yes"}, "tetragonal (P4₂/nmc)": {"r²SCAN+rVV10": -34.7, "LDA": -18.8, "HSE06": -19.5, "methods_agree_on_the_sign": "yes among these, but there is no value in r²SCAN and PBEsol"}}, "lowest_of_these": {"r²SCAN+rVV10": "tetragonal", "LDA": "tetragonal", "HSE06": "tetragonal"}, "r²SCAN+rVV10_over_the_polar_phase_in_two_other_quasi_random_arrangements_searched_once_meV_per_formula_unit": ["no polar phase was found", "no polar phase was found"], "phases": {"polar orthorhombic (Pca2₁)": {"search": "PET-MAD relaxed 27 starts, of which 0 kept this phase, and r²SCAN+rVV10 refined 2.", "not_found": "In r²SCAN+rVV10 it relaxed to a structure nearer to the tetragonal phase. It ended 0.44 Å rms from the pure tetragonal phase, with 6 atoms over 0.7 Å from its sites, and 38% of the way to the polar phase. That end lies at -15.3 meV per formula unit from the monoclinic phase."}, "monoclinic (P2₁/c)": {"search": "PET-MAD relaxed 51 starts, of which 47 kept this phase, and r²SCAN+rVV10 refined 5.", "r²SCAN+rVV10": {"a_b_c_A": [5.298, 5.035, 4.999], "angles_deg": [90.0, 90.0, 98.2], "volume_per_cation_site_A3": 33.0, "by_element": {"Si": {"coordination": 4.9, "bond_A": 1.758, "bader_charge_e": 3.3}, "Hf": {"coordination": 6.2, "bond_A": 2.1, "bader_charge_e": 2.72}, "O": {"coordination": 2.6, "bond_A": 1.982, "bader_charge_e": -1.42}}}, "r²SCAN": {"a_b_c_A": [5.316, 5.049, 5.014], "angles_deg": [90.0, 90.0, 98.4]}, "PBEsol": {"a_b_c_A": [5.29, 5.036, 5.018], "angles_deg": [90.0, 90.0, 98.6]}, "LDA": {"a_b_c_A": [5.236, 4.991, 4.978], "angles_deg": [90.0, 90.0, 98.6]}, "gap_eV": {"r²SCAN+rVV10": 4.25, "r²SCAN": 4.26, "PBEsol": 3.67, "LDA": 3.63, "HSE06": 5.42}}, "antipolar orthorhombic (Pbca)": {"search": "PET-MAD relaxed 67 starts, of which 47 kept this phase, and r²SCAN+rVV10 refined 4.", "r²SCAN+rVV10": {"a_b_c_A": [5.135, 4.948, 5.045], "volume_per_cation_site_A3": 32.04, "by_element": {"Si": {"coordination": 4.5, "bond_A": 1.718, "bader_charge_e": 3.3}, "Hf": {"coordination": 6.5, "bond_A": 2.121, "bader_charge_e": 2.73}, "O": {"coordination": 2.6, "bond_A": 1.983, "bader_charge_e": -1.42}}}, "r²SCAN": {"a_b_c_A": [5.148, 4.963, 5.06]}, "PBEsol": {"a_b_c_A": [5.135, 4.95, 5.044]}, "LDA": {"a_b_c_A": [5.09, 4.906, 4.999]}, "gap_eV": {"r²SCAN+rVV10": 4.39, "r²SCAN": 4.39, "PBEsol": 3.8, "LDA": 3.78, "HSE06": 5.55}}, "tetragonal (P4₂/nmc)": {"search": "PET-MAD relaxed 51 starts, of which 51 kept this phase, and r²SCAN+rVV10 refined 3.", "r²SCAN+rVV10": {"a_b_c_A": [5.207, 4.962, 5.008], "volume_per_cation_site_A3": 32.35, "by_element": {"Si": {"coordination": 4.2, "bond_A": 1.684, "bader_charge_e": 3.31}, "Hf": {"coordination": 6.3, "bond_A": 2.115, "bader_charge_e": 2.73}, "O": {"coordination": 2.5, "bond_A": 1.958, "bader_charge_e": -1.42}}, "rms_shift_from_the_pure_phase_A": 0.42, "share_of_Hf_and_Zr_with_eight_bonds_of_those_that_vacancies_allow": 0.38}, "LDA": {"a_b_c_A": [5.137, 4.925, 4.953]}, "gap_eV": {"r²SCAN+rVV10": 4.58, "LDA": 4.02, "HSE06": 5.77}}, "non-polar orthorhombic (Pbcn)": {"search": "PET-MAD relaxed 51 starts, of which 51 kept this phase, and r²SCAN+rVV10 refined 3.", "not_found": "In r²SCAN+rVV10 it relaxed to a structure nearer to the polar phase. It ended 0.34 Å rms from the pure polar phase, with 5 atoms over 0.7 Å from its sites, and 41% of the way to the Pbcn phase. That end lies at +24.8 meV per formula unit from the monoclinic phase."}}, "r²SCAN+rVV10_structure_of_the_polar_start's_end": {"cell_A": [[10.493, 0.0, 0.0], [0.0, 9.983, 0.0], [0.0, 0.0, 9.997]], "fractional_positions": {"Si": "0.0219 0.9956 0.9999; 0.2160 0.5099 0.2567; 0.5033 0.2343 0.2709; 0.5406 0.5418 0.5788; 0.4234 0.8072 0.7541; 0.7576 0.4780 0.2827", "Hf": "0.0124 0.0109 0.5046; 0.9958 0.2411 0.2463; 0.9774 0.2442 0.7541; 0.0215 0.5190 0.0039; 0.0112 0.4970 0.5030; 0.0016 0.7666 0.2606; 0.9973 0.7535 0.7537; 0.2416 0.0157 0.2512; 0.2294 0.0280 0.7707; 0.2653 0.2901 0.0304; 0.2710 0.2478 0.4959; 0.2459 0.5062 0.7499; 0.2742 0.7506 0.0011; 0.2600 0.7282 0.4813; 0.5098 0.9893 0.0380; 0.4947 0.9939 0.5164; 0.4807 0.2556 0.7690; 0.5278 0.4863 0.0363; 0.5010 0.7049 0.2763; 0.7292 0.9827 0.2803; 0.7157 0.9962 0.7729; 0.7560 0.2364 0.0190; 0.7586 0.2395 0.5076; 0.7594 0.4955 0.7953; 0.7780 0.7479 0.0179; 0.7618 0.7284 0.5246", "O": "0.1630 0.1658 0.1420; 0.1101 0.1369 0.3796; 0.1374 0.1507 0.6346; 0.0673 0.1131 0.8841; 0.0893 0.4129 0.1727; 0.1879 0.4062 0.3993; 0.0759 0.4066 0.6710; 0.1579 0.3952 0.9086; 0.1728 0.6379 0.1360; 0.1008 0.6219 0.3684; 0.1486 0.6436 0.6272; 0.1248 0.6462 0.8821; 0.0703 0.9261 0.1500; 0.1570 0.8744 0.3831; 0.0761 0.9105 0.6657; 0.1582 0.9042 0.9252; 0.4137 0.1385 0.1677; 0.3392 0.0693 0.4158; 0.3930 0.1088 0.6535; 0.3272 0.1606 0.8918; 0.3292 0.4285 0.1592; 0.4224 0.3109 0.3832; 0.3214 0.3465 0.6638; 0.4055 0.4070 0.8996; 0.4363 0.6573 0.0868; 0.3312 0.6105 0.3303; 0.3950 0.5940 0.5986; 0.3684 0.6710 0.8294; 0.3394 0.8927 0.1322; 0.4220 0.8284 0.4153; 0.3139 0.8603 0.6492; 0.3982 0.9034 0.8844; 0.6726 0.0876 0.1192; 0.5897 0.1255 0.3640; 0.6370 0.1175 0.6244; 0.5726 0.1151 0.8856; 0.5758 0.3228 0.1523; 0.6881 0.3773 0.3858; 0.5654 0.3893 0.6306; 0.6473 0.3610 0.8966; 0.6564 0.5753 0.1985; 0.5912 0.6183 0.4425; 0.6544 0.6161 0.6698; 0.6550 0.6056 0.9418; 0.5816 0.8651 0.1880; 0.6652 0.8890 0.4473; 0.5518 0.8636 0.6833; 0.6592 0.8844 0.9353; 0.9265 0.1222 0.0895; 0.8577 0.1094 0.3636; 0.8914 0.1143 0.6183; 0.8188 0.1425 0.8548; 0.8320 0.3716 0.1759; 0.9365 0.3338 0.4240; 0.8228 0.3556 0.6608; 0.9032 0.3774 0.9123; 0.9218 0.6363 0.1268; 0.8438 0.5843 0.3765; 0.9048 0.6193 0.6271; 0.8819 0.6325 0.8803; 0.8305 0.8464 0.1882; 0.9166 0.8417 0.4330; 0.8178 0.8441 0.6875; 0.9201 0.8842 0.9311"}}, "notes_on_the_results": {"doubts": ["The cell that is listed as the monoclinic phase is strongly distorted, and lies 25% of the way to the polar phase.", "The cell that is listed as tetragonal is so only on average. It has distorted with the cell's own period, and only 38% of the Hf and Zr that could have eight bonds keep them. An undistorted tetragonal phase would lie higher.", "In r²SCAN, the tetragonal phase distorted past our own limits for counting it as that phase. It ended 0.43 Å rms from the pure tetragonal phase, with 7 atoms over 0.7 Å from its sites, and 26% of the way to the Pbcn phase.", "In PBEsol, the tetragonal phase distorted past our own limits for counting it as that phase. It ended 0.42 Å rms from the pure tetragonal phase, with 4 atoms over 0.7 Å from its sites, and 25% of the way to the Pbcn phase."]}, "run_times": ["one phase's search with PET-MAD, and its r²SCAN+rVV10 relaxations in our DFT code, 15 runs (96 atoms): 308 to 1,075 s each on 4 vCPUs (AMD EPYC).", "one phase's search with PET-MAD, and its r²SCAN+rVV10 relaxations in our DFT code, 5 runs (96 atoms): 260 to 1,056 s each on 8 vCPUs (AMD EPYC, Intel Xeon).", "tighter r²SCAN+rVV10 relaxations of the phases in our DFT code, 6 runs (96 atoms): 73 to 83 s each on 8 vCPUs (AMD EPYC).", "r²SCAN+rVV10 single points in our DFT code, with a search for lower electronic states and Bader charges (96 atoms): 782 s on 8 vCPUs (AMD EPYC).", "the phases, bands and saddle relaxed again in r²SCAN, in our DFT code, with steps from PET-MAD (96 atoms): 230 s on 4 vCPUs (AMD EPYC).", "tighter r²SCAN relaxations of the phases in our DFT code (96 atoms): 295 s on 8 vCPUs (AMD EPYC).", "r²SCAN single points in our DFT code, with a search for lower electronic states (96 atoms): 141 s on 8 vCPUs (AMD EPYC).", "the phases, bands and saddle relaxed again in PBEsol, in our DFT code, with steps from PET-MAD (96 atoms): 190 s on 4 vCPUs (AMD EPYC).", "tighter PBEsol relaxations of the phases in our DFT code (96 atoms): 92 s on 8 vCPUs (AMD EPYC).", "PBEsol single points in our DFT code, with a search for lower electronic states (96 atoms): 32 s on 8 vCPUs (AMD EPYC).", "the phases, bands and saddle relaxed again in LDA, in our DFT code, with steps from PET-MAD (96 atoms): 234 s on 4 vCPUs (AMD EPYC).", "tighter LDA relaxations of the phases in our DFT code (96 atoms): 120 s on 8 vCPUs (AMD EPYC).", "LDA single points in our DFT code, with a search for lower electronic states (96 atoms): 53 s on 8 vCPUs (AMD EPYC).", "HSE06 single points in our DFT code, with a search for lower electronic states (96 atoms): 34 s on one H200."]}